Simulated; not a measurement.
{"formula": "Na3Li2PuO6", "space_group": "C2/m", "property": "electric field gradients and quadrupole couplings", "method": {"name": "r²SCAN+U (U = 1 eV on Pu)", "program": "dft", "known_error": "In our tests on 74 crystals, none a known magnet or with a U, 83 quadrupole couplings lay typically 10% from the measured ones, but small ones can be far off, and in four salts with nearly degenerate d orbitals Fe's Mössbauer splittings were mostly 1.6 to 3 times too large."}, "notes": ["The gradients are for atoms at rest. Vzz is the tensor's principal value of largest size. A coupling is the size of eQVzz/h, for the isotope's tabulated quadrupole moment Q (Stone, IAEA, INDC(NDS)-0833, 2021). A site's number counts its element's sites in the structure's order.", "Spin–orbit coupling is left out, which can move the gradients at and beside Pu. In our tests it moved some heavy elements' by next to nothing, and Bi's in Bi₂Se₃ by over half.", "The gradients are those of the magnetic state, whose order, uneven filling of the orbitals or slight distortion can give a site a gradient or an asymmetry that the structure's symmetry forbids. Where it makes a site's atoms differ, the largest is given. An NQR line leaves out the hyperfine field of that order, which would split it.", "The remaining notes are on the crystal's structure and ground state.", "With spin–orbit coupling a gap in r²SCAN+U is usually too narrow, so it needn't be nearer the real one than the gap without.", "r²SCAN+U can choose the wrong magnetic order, or give one to a crystal that really has none."], "caution": "The crystal's structure or ground state is in some doubt; see the notes after the results.", "values": {"sites": {"Na1": {"Vzz_1e21_V_per_m2": -1.42, "asymmetry": 0.71, "Vzz_axis": "at 39° to its shortest bond (to O)", "isotope": "23Na", "quadrupole_coupling_size_MHz": 3.58, "highest_NQR_line_MHz": 1.94}, "Na2": {"Vzz_1e21_V_per_m2": -1.12, "asymmetry": 0.08, "Vzz_axis": "along c", "isotope": "23Na", "quadrupole_coupling_size_MHz": 2.82, "highest_NQR_line_MHz": 1.41}, "Li": {"Vzz_1e21_V_per_m2": 0.04, "asymmetry": 0.68, "isotope": "7Li", "quadrupole_coupling_size_MHz": 0.039, "highest_NQR_line_MHz": 0.021}, "Pu": {"Vzz_1e21_V_per_m2": null}, "O1": {"Vzz_1e21_V_per_m2": 5.18, "asymmetry": 0.01, "isotope": "17O", "quadrupole_coupling_size_MHz": 3.21, "highest_NQR_line_MHz": 0.962}, "O2": {"Vzz_1e21_V_per_m2": 4.96, "asymmetry": 0.08, "isotope": "17O", "quadrupole_coupling_size_MHz": 3.07, "highest_NQR_line_MHz": 0.921}}}, "structure": {"cell": {"a": 5.391, "b": 9.381, "c": 5.622, "beta": 108.26}, "sites": [["Na", "2a", 0, 0, 0], ["Na", "4g", 0, 0.3206, 0], ["Li", "4h", 0, 0.168, 0.5], ["Pu", "2d", 0, 0.5, 0.5], ["O", "4i", 0.2673, 0, 0.7128], ["O", "8j", 0.2258, 0.3461, 0.7123]], "relaxed_in": "r²SCAN+U (U = 1 eV on Pu)", "starting_structure": "a calculated one from the Alexandria database"}, "ground_state": {"method": "r²SCAN+U", "program": "dft", "energy_above_hull_meV_per_atom": 8, "magnetic_order": "ferromagnetic", "kind_of_order_is_decided_in_this_method": false}, "notes_on_the_results": {"notes": ["In 10²¹ V/m², Vzz comes out as +14.6 (asymmetry 0.49) at Pu. That isn't given as a value, since the f shell may be partly filled, and this calculation can't be relied on for which of its orbitals are filled.", "The remaining notes are on the crystal's structure and ground state.", "The ground state's moments on plutonium are the spins alone, without the orbital moments that spin–orbit coupling brings. The real moments on plutonium, and their order, may be quite different, or they may vanish.", "The magnetic order is undecided, since the lowest states are too close to rank with confidence.", "The gap depends on the order: in r²SCAN+U and on the same k-points, another state, with opposed spins and no net moment, has a gap that is 0.05 eV wider.", "The electrons with a U may settle in several states, and this is the lowest that a search found in this cell."]}, "run_times": {"this_property": ["r²SCAN+U single point with electric field gradients (12 atoms, 288 k-points, spin-polarised): 30 s on 16 vCPUs (Intel Xeon)."]}}